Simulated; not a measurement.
{"formula": "Y2MnB10", "space_group": "Pbam", "property": "magnetic moments under pressure", "method": {"name": "r²SCAN, from cells of slightly less and more volume with the shape and atoms relaxed, at 0 K", "program": "dft", "known_error": "In our tests of r²SCAN on three strongly magnetic metals, the net moment's fall with pressure was within 12% of the measured one in two of them, but three times too small in YFe₂, and in 29 crystals whose d ln m/d ln V was 1 or more, another meta-GGA found no magnetic order in half, and typically differed by a factor of two in the rest."}, "notes": ["The remaining notes are on the crystal's structure and ground state.", "r²SCAN can give a metal moments that are too large, or that the real one lacks, and can choose the wrong order."], "values": {"log_moment_slope_with_log_volume": 1.42, "hydrostatic_bulk_modulus_GPa": 185}, "structure": {"cell": {"a": 5.621, "b": 11.189, "c": 4.132}, "sites": [["Y", "4g", 0.1921, 0.362, 0], ["Mn", "2b", 0, 0, 0.5], ["B", "4h", 0.0356, 0.1881, 0.5], ["B", "4h", 0.1267, 0.5391, 0.5], ["B", "4h", 0.1525, 0.6972, 0.5], ["B", "8i", 0.2065, 0.1144, 0.2008]], "relaxed_in": "r²SCAN", "starting_structure": "a calculated one from the Alexandria database"}, "ground_state": {"method": "r²SCAN", "program": "dft", "energy_above_hull_meV_per_atom": 73, "magnetic_order": "antiferromagnetic"}, "notes_on_the_results": {"notes": ["With 2% less and more volume (steps of 0.02 in ln V), and the shape and atoms relaxed, in the same magnetic order, the pressure changes by +3.83 and −3.55 GPa, which is a bulk modulus of 185 GPa. Each 1% of volume changes a by 0.35%, b by 0.33% and c by 0.32%.", "The integral of the spin density's size, which is 0.22 μB per atom, changes by −2.80% when squeezed and by +2.90% when stretched, so d ln m/d ln V is 1.42."]}, "run_times": {"this_property": ["r²SCAN relaxation in a fixed cell, 6 runs (52 atoms, 192 k-points, spin-polarised): from 3.0 min (2 steps) to 5.8 min (4 steps) on 16 vCPUs (Intel Xeon), summing to 27 min."]}}